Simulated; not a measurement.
{"formula": "V3Sb2", "space_group": "C2/m", "property": "orbital make-up of the electronic states", "method": {"name": "r²SCAN, with Löwdin's projections of the states", "program": "our DFT code", "known_error": "In our tests on 61 crystals, our DFT code and VASP agreed within 0.05 eV on a centre and 1 point on a share nine times in ten, but another choice of orbitals often changes a share by 10 to 60% of itself, and typically moves a centre by 0.1 eV, or by 0.3 for an early metal's d and 0.7 for a metal's p."}, "notes": ["Our DFT code projects the states on free atoms' orbitals, made orthogonal by Löwdin's method, and our own script averages over energy, so counts and shares are approximate.", "A shell's centre is the mean energy of the middle 80% of its filled states, over all its element's atoms, and its marks are the means around their 10% and 90% points. Its count includes its share of the bonds, so a formally empty shell has one too.", "Energies are from the Fermi level, and states are counted down to −17 eV. A shell may have gaps between its marks, so its centre is a mean and needn't be a level. Weight in a distant band can pull a mark far out, and the centre too.", "Densities of states are of both spins, and are converged to about 5%, except beside narrow peaks and in dips. Those at the Fermi level are averaged over about 0.1 eV, so beside a steep edge they take in its tail.", "The rest of the states lies in shells that aren't named, such as most elements' outer s, or in no orbital, as between the atoms. Most metals' empty p shells aren't projected on, so their neighbours' counts and shares take in part of that weight.", "These states are calculated without spin–orbit coupling, which would split Sb 5p.", "The remaining notes are on the crystal's structure and ground state.", "A non-collinear magnetic order, of which none was calculated, may be lower.", "r²SCAN can give a metal moments that are too large, or that the real one lacks, and can choose the wrong order.", "r²SCAN's large moments on V made several metals' volumes over 5% too large in our tests."], "caution": "The crystal's structure or ground state is in some doubt; see the notes after the results.", "structure": {"cell": {"a": 9.501, "b": 5.849, "c": 7.317, "beta": 112.96}, "sites": [["V", "4i", 0.0916, 0, 0.3485], ["V", "8j", 0.1464, 0.2471, 0.6768], ["Sb", "4i", 0.1646, 0, 0.0071], ["Sb", "4i", 0.393, 0, 0.6665]], "relaxed_in": "r²SCAN", "starting_structure": "a calculated one from the Materials Project"}, "values": {"filled_shells": {"V 3d": {"electrons_per_atom": 4.0, "centre_eV": -1.82, "lower_mark_eV": -4.1, "upper_mark_eV": -0.6}, "Sb 5s": {"electrons_per_atom": 1.6, "centre_eV": -10.29, "lower_mark_eV": -11.6, "upper_mark_eV": -6.8}, "Sb 5p": {"electrons_per_atom": 3.7, "centre_eV": -3.73, "lower_mark_eV": -5.8, "upper_mark_eV": -1.5}}, "states_at_the_fermi_level_per_eV_per_atom": 0.48, "mean_states_per_eV_per_atom_in_ranges_from_the_fermi_level": {"−1.5 to 0 eV": 0.83, "−0.3 to 0 eV": 0.42, "0 to 0.3 eV": 0.55, "0 to 1.5 eV": 0.9}, "shares_at_the_fermi_level_percent": {"V 3d": 81, "Sb 5p": 12, "Sb 5s": 1, "the rest": 6}, "states_at_the_fermi_level_per_eV_per_atom_of_its_element": {"V 3d": 0.65, "Sb 5s": 0.013, "Sb 5p": 0.14}}, "ground_state": {"method": "r²SCAN", "program": "our DFT code", "energy_above_hull_meV_per_atom": 36, "magnetic_order": "ferrimagnetic"}, "notes_on_the_results": {"notes": ["Within 1.5 eV of the Fermi level the density of states, per eV and atom and averaged over about 0.1 eV, is highest (1.58) at the upper end of that range. Within 1.5 eV of the Fermi level it is lowest (0.40) at −0.35 eV.", "The remaining notes are on the crystal's structure and ground state.", "The crystal's relaxation began in space group R-3m with 10 atoms in the primitive cell, and didn't keep that symmetry.", "Learned potentials relaxed some other structures of this formula and put them higher, and DFT didn't calculate them, so one may still be lower."]}, "run_times": {"this_property": ["Our DFT code, r²SCAN single point with density of states (10 atoms, 294 k-points, 1,960-point k-mesh for the density of states, spin-polarised): 97 s on 16 vCPUs (AMD EPYC)."]}}